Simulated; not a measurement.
{"formula": "C6H16ClN", "space_group": "P31c", "property": "electric field gradients and quadrupole couplings", "method": {"name": "r²SCAN+rVV10", "program": "dft", "known_error": "In our tests on 74 crystals, 83 quadrupole couplings of various elements lay typically 10% from the measured ones, and within 25% four times in five, though small ones can be far off."}, "notes": ["The gradients are for atoms at rest. Vzz is the tensor's principal value of largest size. A coupling is the size of eQVzz/h, for the isotope's tabulated quadrupole moment Q (Stone, IAEA, INDC(NDS)-0833, 2021). A site's number counts its element's sites in the structure's order.", "Our tests had no ²H, and no ¹⁴N in a molecule. Where water or a CH₃, NH₃ or NH₄ group turns, a measured coupling is an average, and can be far smaller.", "The remaining notes are on the crystal's structure and ground state.", "In a crystal of molecules, the gap in r²SCAN+rVV10 was typically 35 to 45% narrower than by G₀W₀ in our tests."], "values": {"sites": {"C1": {"Vzz_1e21_V_per_m2": 0.86, "asymmetry": 0.38}, "C2": {"Vzz_1e21_V_per_m2": 3.88, "asymmetry": 0.27}, "H1": {"Vzz_1e21_V_per_m2": 2.11, "asymmetry": 0.0, "isotope": "2H", "quadrupole_coupling_size_MHz": 0.146, "highest_NQR_line_MHz": 0.109}, "H2": {"Vzz_1e21_V_per_m2": 2.69, "asymmetry": 0.03, "isotope": "2H", "quadrupole_coupling_size_MHz": 0.186, "highest_NQR_line_MHz": 0.141}, "H3": {"Vzz_1e21_V_per_m2": 2.59, "asymmetry": 0.08, "isotope": "2H", "quadrupole_coupling_size_MHz": 0.179, "highest_NQR_line_MHz": 0.138}, "H4": {"Vzz_1e21_V_per_m2": 2.84, "asymmetry": 0.03, "isotope": "2H", "quadrupole_coupling_size_MHz": 0.196, "highest_NQR_line_MHz": 0.149}, "H5": {"Vzz_1e21_V_per_m2": 2.75, "asymmetry": 0.03, "isotope": "2H", "quadrupole_coupling_size_MHz": 0.19, "highest_NQR_line_MHz": 0.144}, "H6": {"Vzz_1e21_V_per_m2": 2.59, "asymmetry": 0.07, "isotope": "2H", "quadrupole_coupling_size_MHz": 0.179, "highest_NQR_line_MHz": 0.138}, "N": {"Vzz_1e21_V_per_m2": -2.61, "asymmetry": 0.0, "isotope": "14N", "quadrupole_coupling_size_MHz": 1.29, "highest_NQR_line_MHz": 0.969}, "Cl": {"Vzz_1e21_V_per_m2": 1.82, "asymmetry": 0.0, "Vzz_axis": "along c (towards a neighbouring H)", "isotope": "35Cl", "quadrupole_coupling_size_MHz": 3.59, "highest_NQR_line_MHz": 1.8}}}, "structure": {"cell": {"a": 8.152, "c": 6.898}, "sites": [["C", "6c", 0.1387, 0.3154, 0], ["C", "6c", 0.178, 0.7017, 0.1111], ["H", "2b", "1/3", "2/3", 0.8928], ["H", "6c", 0.0011, 0.3034, 0.0272], ["H", "6c", 0.0441, 0.5705, 0.0896], ["H", "6c", 0.0526, 0.8689, 0.0456], ["H", "6c", 0.1655, 0.8335, 0.8443], ["H", "6c", 0.1988, 0.7294, 0.2667], ["N", "2b", "1/3", "2/3", 0.0455], ["Cl", "2b", "1/3", "2/3", 0.5988]], "relaxed_in": "r²SCAN+rVV10", "starting_structure": "a measured one from the Crystallography Open Database"}, "ground_state": {"method": "r²SCAN+rVV10", "program": "dft", "energy_above_hull_meV_per_atom": 76, "magnetic_order": "none"}, "notes_on_the_results": {"notes": ["By Löwdin's projections, Cl's p orbital along the axis of Vzz holds 1.86 electrons, and the two across it 1.93 each on average. These counts move charge from anions to cations, so they compare only between sites with like neighbours, and to about 0.03 electron. In our tests an imbalance of under 0.2 electron followed the gradient poorly."]}, "run_times": {"this_property": ["r²SCAN+rVV10 single point with electric field gradients (48 atoms, 150 k-points): 32 s on 16 vCPUs (Intel Xeon).", "r²SCAN+rVV10 single point (48 atoms, 150 k-points): 21 s on 16 vCPUs (Intel Xeon).", "Together these used 14 vCPU-minutes."]}}